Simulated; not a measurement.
{"material": "amorphous Y₀.₈Ti₀.₂O₁.₁₆N₀.₂₉ on GaN", "family": "amorphous insulators on GaN and silicon carbide", "design": {"channel": "GaN", "host": "Y", "guest": "Ti", "share": 0.2, "nitrogen": 0.2}, "what": "one periodic stack of amorphous Y₀.₈Ti₀.₂O₁.₁₆N₀.₂₉ and GaN(0001), with two interfaces", "formula": "Ga120Ti9Y35H18N135O57", "method": "Quenched from the melt with the learned potential PET-MAD, and partly relaxed in r²SCAN with the channel's inner planes held. The barriers use this stack's line-up, HSE06 edges for the channel, and dielectric-dependent PBE0 edges for the vibrating glass. The channel is two mirrored halves, whose backs are capped with hydrogen and face each other across a gap.", "check_against_measurements": {"summary": "Barriers for holes were compared with 18 photoemission values from three groups, mostly of simple oxides on GaN. A change of insulator within one group's values was 0.63 eV off, against 1.03 eV for predicting no change, but among the metal oxides alone it was hardly better than predicting no change. Barriers for electrons failed the same check (1.6 eV off, no better than no change), and oxynitrides, the interface's own dipole and the other properties are unchecked.", "properties": {"barrier for holes": {"bar": "missed, with an error in a change of 0.63 eV, where 0.5 was allowed and predicting no change gives 1.03", "least_change_taken_as_resolved": "0.65 eV"}}, "failed": {"barrier for electrons": "an error in a change of 1.63 eV, against a bar of 0.50 and 1.60 for predicting no change"}}, "known_limit": "Against 12 measured cases on GaN and SiC, ten of this method's conduction edges were within about 0.8 eV, as often high as low. MgO's was about 3 eV too low, and that of an oxide of Al and Ti 1.5 eV too high. So a change in the barrier for electrons between insulators was no better than predicting none.", "caveats": ["By our own rule, a cell is partly crystallised if its cations' strongest Bragg peak is over half a perfect crystal's. Glassy ones have 0.15 to 0.4 of it, and some lie between.", "The hybrid's gaps of these glasses can miss those of real films by about 2 eV either way. Silica's is 9.9 eV against a measured 8.9 (Afanas'ev and Stesmans, 2000), and MgO's barriers on GaN are 2.3 eV for holes and 0.1 for electrons, against a measured 1.2 and 2.8 (Supardan and colleagues, 2019)."], "quench_ps": 13.8, "partly_crystallised": false, "strongest_bragg_peak_of_the_cations": 0.369, "barriers_ev": {"electrons": 1.085, "holes": 0.151}, "r2scan_gap_at_one_k_point_ev": 1.744, "largest_force_left_ev_angstrom": 0.034, "structure_from_learned_potential": {"lattice_angstrom": [[9.567, 5.524, 0.0], [-9.567, 5.524, 0.0], [0.0, 0.0, 46.838]], "sites_fractional": [["Ga", 0.9978, 0.5049, 0.5994], ["Ga", 0.1697, 0.843, 0.5967], ["Ga", 0.9955, 0.9989, 0.6028], ["Ga", 0.1656, 0.3372, 0.6021], ["Ga", 0.339, 0.6716, 0.6022], ["Ga", 0.3417, 0.1755, 0.5993], ["Ga", 0.5188, 0.5108, 0.5994], ["Ga", 0.6692, 0.8421, 0.5978], ["Ga", 0.4989, 0.0058, 0.5887], ["Ga", 0.6659, 0.359, 0.6001], ["Ga", 0.8165, 0.6542, 0.5976], ["Ga", 0.8244, 0.1828, 0.602], ["N", 0.1708, 0.6711, 0.5868], ["N", 0.333, 0.0081, 0.5825], ["N", 0.1666, 0.1673, 0.5879], ["N", 0.3408, 0.5051, 0.5882], ["N", 0.5, 0.8378, 0.5847], ["N", 0.4972, 0.3391, 0.5834], ["N", 0.668, 0.6801, 0.5828], ["N", 0.8341, 0.0143, 0.5872], ["N", 0.661, 0.1813, 0.5849], ["N", 0.8364, 0.5024, 0.5832], ["N", 0.9926, 0.8291, 0.5865], ["N", 0.999, 0.3384, 0.5865], ["Ga", 0.1672, 0.6664, 0.5443], ["Ga", 0.3313, 0.0014, 0.5414], ["Ga", 0.1663, 0.1668, 0.5452], ["Ga", 0.3345, 0.4999, 0.5452], ["Ga", 0.4997, 0.8307, 0.5425], ["Ga", 0.4997, 0.3336, 0.5429], ["Ga", 0.6665, 0.6676, 0.5423], ["Ga", 0.8345, 0.0027, 0.5448], ["Ga", 0.6697, 0.1716, 0.5428], ["Ga", 0.834, 0.5, 0.5426], ["Ga", 0.9978, 0.8328, 0.5442], ["Ga", 0.0002, 0.3339, 0.5446], ["N", 0.0, 0.5, 0.5299], ["N", 0.1667, 0.8333, 0.5299], ["N", 0.0, 0.0, 0.5299], ["N", 0.1667, 0.3333, 0.5299], ["N", 0.3333, 0.6667, 0.5299], ["N", 0.3333, 0.1667, 0.5299], ["N", 0.5, 0.5, 0.5299], ["N", 0.6667, 0.8333, 0.5299], ["N", 0.5, 0.0, 0.5299], ["N", 0.6667, 0.3333, 0.5299], ["N", 0.8333, 0.6667, 0.5299], ["N", 0.8333, 0.1667, 0.5299], ["Ga", 0.0, 0.5, 0.4881], ["Ga", 0.1667, 0.8333, 0.4881], ["Ga", 0.0, 0.0, 0.4881], ["Ga", 0.1667, 0.3333, 0.4881], ["Ga", 0.3333, 0.6667, 0.4881], ["Ga", 0.3333, 0.1667, 0.4881], ["Ga", 0.5, 0.5, 0.4881], ["Ga", 0.6667, 0.8333, 0.4881], ["Ga", 0.5, 0.0, 0.4881], ["Ga", 0.6667, 0.3333, 0.4881], ["Ga", 0.8333, 0.6667, 0.4881], ["Ga", 0.8333, 0.1667, 0.4881], ["N", 0.1667, 0.6667, 0.4745], ["N", 0.3333, 1.0, 0.4745], ["N", 0.1667, 0.1667, 0.4745], ["N", 0.3333, 0.5, 0.4745], ["N", 0.5, 0.8333, 0.4745], ["N", 0.5, 0.3333, 0.4745], ["N", 0.6667, 0.6667, 0.4745], ["N", 0.8333, 1.0, 0.4745], ["N", 0.6667, 0.1667, 0.4745], ["N", 0.8333, 0.5, 0.4745], ["N", 0.0, 0.8333, 0.4745], ["N", 1.0, 0.3333, 0.4745], ["Ga", 0.1667, 0.6667, 0.4327], ["Ga", 0.3333, 1.0, 0.4327], ["Ga", 0.1667, 0.1667, 0.4327], ["Ga", 0.3333, 0.5, 0.4327], ["Ga", 0.5, 0.8333, 0.4327], ["Ga", 0.5, 0.3333, 0.4327], ["Ga", 0.6667, 0.6667, 0.4327], ["Ga", 0.8333, 1.0, 0.4327], ["Ga", 0.6667, 0.1667, 0.4327], ["Ga", 0.8333, 0.5, 0.4327], ["Ga", 0.0, 0.8333, 0.4327], ["Ga", 1.0, 0.3333, 0.4327], ["N", 0.0, 0.5, 0.419], ["N", 0.1667, 0.8333, 0.419], ["N", 0.0, 0.0, 0.419], ["N", 0.1667, 0.3333, 0.419], ["N", 0.3333, 0.6667, 0.419], ["N", 0.3333, 0.1667, 0.419], ["N", 0.5, 0.5, 0.419], ["N", 0.6667, 0.8333, 0.419], ["N", 0.5, 0.0, 0.419], ["N", 0.6667, 0.3333, 0.419], ["N", 0.8333, 0.6667, 0.419], ["N", 0.8333, 0.1667, 0.419], ["Ga", 0.0, 0.5, 0.3772], ["Ga", 0.1667, 0.8333, 0.3772], ["Ga", 0.0, 0.0, 0.3772], ["Ga", 0.1667, 0.3333, 0.3772], ["Ga", 0.3333, 0.6667, 0.3772], ["Ga", 0.3333, 0.1667, 0.3772], ["Ga", 0.5, 0.5, 0.3772], ["Ga", 0.6667, 0.8333, 0.3772], ["Ga", 0.5, 0.0, 0.3772], ["Ga", 0.6667, 0.3333, 0.3772], ["Ga", 0.8333, 0.6667, 0.3772], ["Ga", 0.8333, 0.1667, 0.3772], ["N", 0.1667, 0.6667, 0.3636], ["N", 0.3333, 1.0, 0.3636], ["N", 0.1667, 0.1667, 0.3636], ["N", 0.3333, 0.5, 0.3636], ["N", 0.5, 0.8333, 0.3636], ["N", 0.5, 0.3333, 0.3636], ["N", 0.6667, 0.6667, 0.3636], ["N", 0.8333, 1.0, 0.3636], ["N", 0.6667, 0.1667, 0.3636], ["N", 0.8333, 0.5, 0.3636], ["N", 0.0, 0.8333, 0.3636], ["N", 1.0, 0.3333, 0.3636], ["H", 0.3333, 1.0, 0.3418], ["H", 0.1667, 0.1667, 0.3418], ["H", 0.3333, 0.5, 0.3418], ["H", 0.5, 0.8333, 0.3418], ["H", 0.6667, 0.6667, 0.3418], ["H", 0.6667, 0.1667, 0.3418], ["H", 0.8333, 0.5, 0.3418], ["H", 0.0, 0.8333, 0.3418], ["H", 1.0, 0.3333, 0.3418], ["Ga", 0.9969, 0.4981, 0.0007], ["Ga", 0.162, 0.8319, 0.9962], ["Ga", 0.9974, 0.9981, 0.0019], ["Ga", 0.164, 0.3281, 0.9984], ["Ga", 0.3289, 0.6626, 0.0007], ["Ga", 0.3317, 0.1632, 0.0023], ["Ga", 0.504, 0.4954, 0.0027], ["Ga", 0.666, 0.8304, 0.9995], ["Ga", 0.4989, 0.9957, 0.0002], ["Ga", 0.6639, 0.3268, 0.9993], ["Ga", 0.8332, 0.6665, 0.0027], ["Ga", 0.833, 0.1623, 0.0012], ["N", 0.1635, 0.6681, 0.013], ["N", 0.3298, 0.9927, 0.0129], ["N", 0.1646, 0.1651, 0.0143], ["N", 0.3325, 0.495, 0.0128], ["N", 0.4989, 0.8289, 0.0132], ["N", 0.5008, 0.3279, 0.015], ["N", 0.6656, 0.6667, 0.0148], ["N", 0.8288, 0.9945, 0.0145], ["N", 0.6655, 0.162, 0.0137], ["N", 0.8287, 0.4956, 0.0139], ["N", 0.0021, 0.8334, 0.0139], ["N", 0.9999, 0.3317, 0.0135], ["Ga", 0.1662, 0.6679, 0.055], ["Ga", 0.3323, 0.9979, 0.055], ["Ga", 0.1665, 0.1671, 0.0558], ["Ga", 0.3327, 0.4989, 0.0552], ["Ga", 0.5004, 0.8329, 0.0552], ["Ga", 0.5008, 0.3325, 0.0562], ["Ga", 0.6667, 0.6675, 0.0561], ["Ga", 0.8324, 0.9989, 0.0559], ["Ga", 0.6665, 0.1663, 0.0554], ["Ga", 0.8324, 0.4987, 0.0556], ["Ga", 0.0017, 0.8338, 0.0556], ["Ga", 0.0005, 0.3333, 0.0553], ["N", 0.0, 0.5, 0.0691], ["N", 0.1667, 0.8333, 0.0691], ["N", 0.0, 0.0, 0.0691], ["N", 0.1667, 0.3333, 0.0691], ["N", 0.3333, 0.6667, 0.0691], ["N", 0.3333, 0.1667, 0.0691], ["N", 0.5, 0.5, 0.0691], ["N", 0.6667, 0.8333, 0.0691], ["N", 0.5, 0.0, 0.0691], ["N", 0.6667, 0.3333, 0.0691], ["N", 0.8333, 0.6667, 0.0691], ["N", 0.8333, 0.1667, 0.0691], ["Ga", 0.0, 0.5, 0.1109], ["Ga", 0.1667, 0.8333, 0.1109], ["Ga", 0.0, 0.0, 0.1109], ["Ga", 0.1667, 0.3333, 0.1109], ["Ga", 0.3333, 0.6667, 0.1109], ["Ga", 0.3333, 0.1667, 0.1109], ["Ga", 0.5, 0.5, 0.1109], ["Ga", 0.6667, 0.8333, 0.1109], ["Ga", 0.5, 0.0, 0.1109], ["Ga", 0.6667, 0.3333, 0.1109], ["Ga", 0.8333, 0.6667, 0.1109], ["Ga", 0.8333, 0.1667, 0.1109], ["N", 0.1667, 0.6667, 0.1246], ["N", 0.3333, 1.0, 0.1246], ["N", 0.1667, 0.1667, 0.1246], ["N", 0.3333, 0.5, 0.1246], ["N", 0.5, 0.8333, 0.1246], ["N", 0.5, 0.3333, 0.1246], ["N", 0.6667, 0.6667, 0.1246], ["N", 0.8333, 1.0, 0.1246], ["N", 0.6667, 0.1667, 0.1246], ["N", 0.8333, 0.5, 0.1246], ["N", 0.0, 0.8333, 0.1246], ["N", 1.0, 0.3333, 0.1246], ["Ga", 0.1667, 0.6667, 0.1664], ["Ga", 0.3333, 1.0, 0.1664], ["Ga", 0.1667, 0.1667, 0.1664], ["Ga", 0.3333, 0.5, 0.1664], ["Ga", 0.5, 0.8333, 0.1664], ["Ga", 0.5, 0.3333, 0.1664], ["Ga", 0.6667, 0.6667, 0.1664], ["Ga", 0.8333, 1.0, 0.1664], ["Ga", 0.6667, 0.1667, 0.1664], ["Ga", 0.8333, 0.5, 0.1664], ["Ga", 0.0, 0.8333, 0.1664], ["Ga", 1.0, 0.3333, 0.1664], ["N", 0.0, 0.5, 0.18], ["N", 0.1667, 0.8333, 0.18], ["N", 0.0, 0.0, 0.18], ["N", 0.1667, 0.3333, 0.18], ["N", 0.3333, 0.6667, 0.18], ["N", 0.3333, 0.1667, 0.18], ["N", 0.5, 0.5, 0.18], ["N", 0.6667, 0.8333, 0.18], ["N", 0.5, 0.0, 0.18], ["N", 0.6667, 0.3333, 0.18], ["N", 0.8333, 0.6667, 0.18], ["N", 0.8333, 0.1667, 0.18], ["Ga", 0.0, 0.5, 0.2218], ["Ga", 0.1667, 0.8333, 0.2218], ["Ga", 0.0, 0.0, 0.2218], ["Ga", 0.1667, 0.3333, 0.2218], ["Ga", 0.3333, 0.6667, 0.2218], ["Ga", 0.3333, 0.1667, 0.2218], ["Ga", 0.5, 0.5, 0.2218], ["Ga", 0.6667, 0.8333, 0.2218], ["Ga", 0.5, 0.0, 0.2218], ["Ga", 0.6667, 0.3333, 0.2218], ["Ga", 0.8333, 0.6667, 0.2218], ["Ga", 0.8333, 0.1667, 0.2218], ["N", 0.1667, 0.6667, 0.2355], ["N", 0.3333, 1.0, 0.2355], ["N", 0.1667, 0.1667, 0.2355], ["N", 0.3333, 0.5, 0.2355], ["N", 0.5, 0.8333, 0.2355], ["N", 0.5, 0.3333, 0.2355], ["N", 0.6667, 0.6667, 0.2355], ["N", 0.8333, 1.0, 0.2355], ["N", 0.6667, 0.1667, 0.2355], ["N", 0.8333, 0.5, 0.2355], ["N", 0.0, 0.8333, 0.2355], ["N", 1.0, 0.3333, 0.2355], ["H", 0.3333, 1.0, 0.2572], ["H", 0.1667, 0.1667, 0.2572], ["H", 0.3333, 0.5, 0.2572], ["H", 0.5, 0.8333, 0.2572], ["H", 0.6667, 0.6667, 0.2572], ["H", 0.6667, 0.1667, 0.2572], ["H", 0.8333, 0.5, 0.2572], ["H", 0.0, 0.8333, 0.2572], ["H", 1.0, 0.3333, 0.2572], ["O", 0.5323, 0.6154, 0.863], ["Y", 0.1688, 0.6492, 0.8614], ["Y", 0.8245, 0.035, 0.6591], ["Y", 0.3463, 0.024, 0.9351], ["Y", 0.6979, 0.4101, 0.7313], ["O", 0.247, 0.5092, 0.8527], ["O", 0.3425, 0.1706, 0.9636], ["O", 0.7821, 0.6161, 0.7065], ["O", 0.5749, 0.6174, 0.7648], ["O", 0.5027, 0.991, 0.9602], ["O", 0.2535, 0.3658, 0.8985], ["O", 0.553, 0.6193, 0.6768], ["O", 0.37, 0.0215, 0.6939], ["O", 0.0556, 0.7036, 0.8261], ["O", 0.1512, 0.8557, 0.9549], ["Y", 0.9924, 0.7625, 0.7287], ["O", 0.2277, 0.8933, 0.6341], ["N", 0.7204, 0.0898, 0.8364], ["Y", 0.9722, 0.8541, 0.9312], ["O", 0.7685, 0.5562, 0.823], ["Y", 0.9037, 0.0349, 0.7284], ["O", 0.152, 0.3475, 0.6404], ["O", 0.5837, 0.9532, 0.6783], ["Y", 0.4703, 0.7956, 0.9323], ["Y", 0.8243, 0.7382, 0.6636], ["O", 0.403, 0.1901, 0.6376], ["Y", 0.1804, 0.0186, 0.6627], ["N", 0.8836, 0.5896, 0.7675], ["N", 0.9552, 0.1584, 0.7725], ["Y", 0.4636, 0.9945, 0.8573], ["Ti", 0.5129, 0.7623, 0.6648], ["O", 0.4917, 0.4028, 0.7204], ["O", 0.0911, 0.164, 0.837], ["Ti", 0.366, 0.5473, 0.8855], ["O", 0.4644, 0.9431, 0.7758], ["N", 0.1529, 0.3122, 0.957], ["Y", 0.6423, 0.7109, 0.7221], ["N", 0.3039, 0.6636, 0.9002], ["Y", 0.6909, 0.1566, 0.9331], ["O", 0.5339, 0.1769, 0.7435], ["Y", 0.4919, 0.9543, 0.7255], ["O", 0.4841, 0.5909, 0.9211], ["Ti", 0.6494, 0.6464, 0.942], ["N", 0.9396, 0.8504, 0.864], ["O", 0.8328, 0.6794, 0.9636], ["Y", 0.3732, 0.439, 0.7594], ["Y", 0.4596, 0.665, 0.823], ["O", 0.124, 0.5404, 0.689], ["Y", 0.7729, 0.7129, 0.7884], ["O", 0.9751, 0.5307, 0.6383], ["Y", 0.8257, 0.5013, 0.9363], ["Y", 0.7434, 0.6395, 0.8648], ["O", 0.0039, 0.5362, 0.902], ["Y", 0.148, 0.5034, 0.9343], ["O", 0.3105, 0.4731, 0.8], ["O", 0.1128, 0.0196, 0.734], ["O", 0.8631, 0.3731, 0.7205], ["O", 0.9685, 0.9031, 0.8085], ["Ti", 0.9985, 0.159, 0.941], ["O", 0.2328, 0.9685, 0.7993], ["O", 0.6783, 0.9484, 0.7398], ["O", 0.2805, 0.2369, 0.6841], ["Y", 0.2408, 0.7769, 0.7915], ["Y", 0.9823, 0.3642, 0.7558], ["O", 0.5106, 0.992, 0.905], ["Ti", 0.0754, 0.8744, 0.837], ["O", 0.9307, 0.2491, 0.9117], ["N", 0.976, 0.9656, 0.6424], ["O", 0.6648, 0.8254, 0.6377], ["O", 0.0723, 0.5148, 0.793], ["Y", 0.6916, 0.9995, 0.786], ["N", 0.6844, 0.8297, 0.8124], ["Y", 0.1083, 0.0732, 0.7807], ["O", 0.9792, 0.0014, 0.9627], ["Y", 0.5359, 0.1082, 0.6586], ["O", 0.9931, 0.5069, 0.9615], ["O", 0.7815, 0.315, 0.7919], ["N", 0.7672, 0.1905, 0.6405], ["O", 0.8376, 0.14, 0.9616], ["Y", 0.1659, 0.35, 0.6844], ["Ti", 0.8994, 0.3621, 0.886], ["Y", 0.8716, 0.3657, 0.673], ["O", 0.5482, 0.4849, 0.964], ["O", 0.8002, 0.8787, 0.6926], ["Ti", 0.7385, 0.2572, 0.83], ["O", 0.6441, 0.3099, 0.6816], ["Ti", 0.9019, 0.5266, 0.8018], ["O", 0.5423, 0.1948, 0.8324], ["Y", 0.1593, 0.7, 0.6569], ["O", 0.7331, 0.3259, 0.9004], ["N", 0.2048, 0.4537, 0.7351], ["Y", 0.3638, 0.3408, 0.9366], ["Y", 0.3441, 0.1672, 0.723], ["O", 0.0394, 0.0648, 0.9113], ["O", 0.3615, 0.1854, 0.9069], ["O", 0.6548, 0.807, 0.9582], ["Y", 0.1942, 0.149, 0.8775], ["O", 0.6801, 0.3119, 0.9598], ["N", 0.362, 0.7035, 0.6424], ["Y", 0.863, 0.9836, 0.8396], ["O", 0.0448, 0.7946, 0.6817], ["O", 0.236, 0.9695, 0.8617], ["Ti", 0.2396, 0.6199, 0.7204], ["O", 0.4271, 0.7265, 0.7099], ["Y", 0.1075, 0.3621, 0.8207], ["Y", 0.4507, 0.1335, 0.7885], ["O", 0.9502, 0.1967, 0.6928], ["N", 0.3563, 0.7923, 0.8333], ["O", 0.8518, 0.8285, 0.7484], ["N", 0.6684, 0.5164, 0.6283], ["O", 0.2032, 0.7441, 0.7411], ["N", 0.9252, 0.393, 0.847], ["Y", 0.5125, 0.4016, 0.6693], ["O", 0.3132, 0.6596, 0.9616], ["O", 0.3295, 0.2269, 0.7704], ["N", 0.7659, 0.6505, 0.9128]]}, "structure_after_r2scan": {"lattice_angstrom": [[9.567, 5.524, 0.0], [-9.567, 5.524, 0.0], [0.0, 0.0, 46.838]], "sites_fractional": [["Ga", 0.9985, 0.5035, 0.5995], ["Ga", 0.1699, 0.8406, 0.5968], ["Ga", 0.9958, 0.9964, 0.603], ["Ga", 0.1663, 0.3351, 0.6023], ["Ga", 0.3398, 0.6708, 0.6021], ["Ga", 0.3428, 0.1739, 0.5995], ["Ga", 0.5199, 0.509, 0.5997], ["Ga", 0.6697, 0.8398, 0.5982], ["Ga", 0.5001, 0.0051, 0.5891], ["Ga", 0.667, 0.3586, 0.6007], ["Ga", 0.8181, 0.6536, 0.5977], ["Ga", 0.8254, 0.1801, 0.6024], ["N", 0.1714, 0.6696, 0.5867], ["N", 0.3338, 0.0066, 0.5828], ["N", 0.1678, 0.1659, 0.5879], ["N", 0.3413, 0.5035, 0.5883], ["N", 0.5016, 0.8371, 0.5849], ["N", 0.4984, 0.3377, 0.5836], ["N", 0.6687, 0.6782, 0.5829], ["N", 0.8343, 0.0119, 0.5872], ["N", 0.6625, 0.1805, 0.5852], ["N", 0.8373, 0.5014, 0.5833], ["N", 0.9939, 0.8277, 0.5862], ["N", 0.0001, 0.3371, 0.5867], ["Ga", 0.1672, 0.6661, 0.5444], ["Ga", 0.3315, 0.0014, 0.5417], ["Ga", 0.1664, 0.1666, 0.5454], ["Ga", 0.3346, 0.4996, 0.5454], ["Ga", 0.5, 0.8307, 0.5428], ["Ga", 0.4999, 0.3336, 0.5431], ["Ga", 0.6666, 0.6675, 0.5425], ["Ga", 0.8346, 0.0025, 0.5451], ["Ga", 0.6698, 0.1718, 0.5432], ["Ga", 0.8341, 0.4999, 0.5427], ["Ga", 0.9979, 0.8326, 0.5443], ["Ga", 0.0003, 0.3337, 0.5449], ["N", 0.0, 0.5, 0.5299], ["N", 0.1667, 0.8333, 0.5299], ["N", 0.0, 0.0, 0.5299], ["N", 0.1667, 0.3333, 0.5299], ["N", 0.3333, 0.6667, 0.5299], ["N", 0.3333, 0.1667, 0.5299], ["N", 0.5, 0.5, 0.5299], ["N", 0.6667, 0.8333, 0.5299], ["N", 0.5, 0.0, 0.5299], ["N", 0.6667, 0.3333, 0.5299], ["N", 0.8333, 0.6667, 0.5299], ["N", 0.8333, 0.1667, 0.5299], ["Ga", 0.0, 0.5, 0.4881], ["Ga", 0.1667, 0.8333, 0.4881], ["Ga", 0.0, 0.0, 0.4881], ["Ga", 0.1667, 0.3333, 0.4881], ["Ga", 0.3333, 0.6667, 0.4881], ["Ga", 0.3333, 0.1667, 0.4881], ["Ga", 0.5, 0.5, 0.4881], ["Ga", 0.6667, 0.8333, 0.4881], ["Ga", 0.5, 0.0, 0.4881], ["Ga", 0.6667, 0.3333, 0.4881], ["Ga", 0.8333, 0.6667, 0.4881], ["Ga", 0.8333, 0.1667, 0.4881], ["N", 0.1667, 0.6667, 0.4745], ["N", 0.3333, 1.0, 0.4745], ["N", 0.1667, 0.1667, 0.4745], ["N", 0.3333, 0.5, 0.4745], ["N", 0.5, 0.8333, 0.4745], ["N", 0.5, 0.3333, 0.4745], ["N", 0.6667, 0.6667, 0.4745], ["N", 0.8333, 1.0, 0.4745], ["N", 0.6667, 0.1667, 0.4745], ["N", 0.8333, 0.5, 0.4745], ["N", 0.0, 0.8333, 0.4745], ["N", 1.0, 0.3333, 0.4745], ["Ga", 0.1667, 0.6667, 0.4327], ["Ga", 0.3333, 1.0, 0.4327], ["Ga", 0.1667, 0.1667, 0.4327], ["Ga", 0.3333, 0.5, 0.4327], ["Ga", 0.5, 0.8333, 0.4327], ["Ga", 0.5, 0.3333, 0.4327], ["Ga", 0.6667, 0.6667, 0.4327], ["Ga", 0.8333, 1.0, 0.4327], ["Ga", 0.6667, 0.1667, 0.4327], ["Ga", 0.8333, 0.5, 0.4327], ["Ga", 0.0, 0.8333, 0.4327], ["Ga", 1.0, 0.3333, 0.4327], ["N", 0.0, 0.5, 0.419], ["N", 0.1667, 0.8333, 0.419], ["N", 0.0, 0.0, 0.419], ["N", 0.1667, 0.3333, 0.419], ["N", 0.3333, 0.6667, 0.419], ["N", 0.3333, 0.1667, 0.419], ["N", 0.5, 0.5, 0.419], ["N", 0.6667, 0.8333, 0.419], ["N", 0.5, 0.0, 0.419], ["N", 0.6667, 0.3333, 0.419], ["N", 0.8333, 0.6667, 0.419], ["N", 0.8333, 0.1667, 0.419], ["Ga", 0.0, 0.5, 0.3772], ["Ga", 0.1667, 0.8333, 0.3772], ["Ga", 0.0, 0.0, 0.3772], ["Ga", 0.1667, 0.3333, 0.3772], ["Ga", 0.3333, 0.6667, 0.3772], ["Ga", 0.3333, 0.1667, 0.3772], ["Ga", 0.5, 0.5, 0.3772], ["Ga", 0.6667, 0.8333, 0.3772], ["Ga", 0.5, 0.0, 0.3772], ["Ga", 0.6667, 0.3333, 0.3772], ["Ga", 0.8333, 0.6667, 0.3772], ["Ga", 0.8333, 0.1667, 0.3772], ["N", 0.1667, 0.6667, 0.3636], ["N", 0.3333, 1.0, 0.3636], ["N", 0.1667, 0.1667, 0.3636], ["N", 0.3333, 0.5, 0.3636], ["N", 0.5, 0.8333, 0.3636], ["N", 0.5, 0.3333, 0.3636], ["N", 0.6667, 0.6667, 0.3636], ["N", 0.8333, 1.0, 0.3636], ["N", 0.6667, 0.1667, 0.3636], ["N", 0.8333, 0.5, 0.3636], ["N", 0.0, 0.8333, 0.3636], ["N", 1.0, 0.3333, 0.3636], ["H", 0.3333, 1.0, 0.3418], ["H", 0.1667, 0.1667, 0.3418], ["H", 0.3333, 0.5, 0.3418], ["H", 0.5, 0.8333, 0.3418], ["H", 0.6667, 0.6667, 0.3418], ["H", 0.6667, 0.1667, 0.3418], ["H", 0.8333, 0.5, 0.3418], ["H", 0.0, 0.8333, 0.3418], ["H", 1.0, 0.3333, 0.3418], ["Ga", 0.9978, 0.4969, 0.0005], ["Ga", 0.1626, 0.8307, 0.9962], ["Ga", 0.9977, 0.9966, 0.0017], ["Ga", 0.1653, 0.3268, 0.9982], ["Ga", 0.3297, 0.6618, 0.0004], ["Ga", 0.3325, 0.1615, 0.0018], ["Ga", 0.5047, 0.4939, 0.0023], ["Ga", 0.6667, 0.829, 0.9991], ["Ga", 0.4999, 0.9947, 1.0], ["Ga", 0.6648, 0.3258, 0.999], ["Ga", 0.8339, 0.665, 0.0023], ["Ga", 0.8342, 0.1612, 0.0008], ["N", 0.1643, 0.6669, 0.013], ["N", 0.3308, 0.9915, 0.0129], ["N", 0.1656, 0.1634, 0.0142], ["N", 0.3337, 0.4944, 0.0127], ["N", 0.5, 0.8278, 0.0131], ["N", 0.5015, 0.3264, 0.0149], ["N", 0.6664, 0.6654, 0.0146], ["N", 0.8293, 0.9933, 0.0144], ["N", 0.6668, 0.1612, 0.0135], ["N", 0.8297, 0.4945, 0.0138], ["N", 0.0026, 0.8321, 0.0138], ["N", 0.0009, 0.3305, 0.0134], ["Ga", 0.1662, 0.6678, 0.0548], ["Ga", 0.3324, 0.9977, 0.0549], ["Ga", 0.1666, 0.167, 0.0555], ["Ga", 0.3328, 0.4988, 0.055], ["Ga", 0.5005, 0.8328, 0.055], ["Ga", 0.5008, 0.3322, 0.0559], ["Ga", 0.6668, 0.6674, 0.0559], ["Ga", 0.8323, 0.9988, 0.0557], ["Ga", 0.6666, 0.1662, 0.0552], ["Ga", 0.8325, 0.4986, 0.0554], ["Ga", 0.0016, 0.8336, 0.0554], ["Ga", 0.0005, 0.3331, 0.0551], ["N", 0.0, 0.5, 0.0691], ["N", 0.1667, 0.8333, 0.0691], ["N", 0.0, 0.0, 0.0691], ["N", 0.1667, 0.3333, 0.0691], ["N", 0.3333, 0.6667, 0.0691], ["N", 0.3333, 0.1667, 0.0691], ["N", 0.5, 0.5, 0.0691], ["N", 0.6667, 0.8333, 0.0691], ["N", 0.5, 0.0, 0.0691], ["N", 0.6667, 0.3333, 0.0691], ["N", 0.8333, 0.6667, 0.0691], ["N", 0.8333, 0.1667, 0.0691], ["Ga", 0.0, 0.5, 0.1109], ["Ga", 0.1667, 0.8333, 0.1109], ["Ga", 0.0, 0.0, 0.1109], ["Ga", 0.1667, 0.3333, 0.1109], ["Ga", 0.3333, 0.6667, 0.1109], ["Ga", 0.3333, 0.1667, 0.1109], ["Ga", 0.5, 0.5, 0.1109], ["Ga", 0.6667, 0.8333, 0.1109], ["Ga", 0.5, 0.0, 0.1109], ["Ga", 0.6667, 0.3333, 0.1109], ["Ga", 0.8333, 0.6667, 0.1109], ["Ga", 0.8333, 0.1667, 0.1109], ["N", 0.1667, 0.6667, 0.1246], ["N", 0.3333, 1.0, 0.1246], ["N", 0.1667, 0.1667, 0.1246], ["N", 0.3333, 0.5, 0.1246], ["N", 0.5, 0.8333, 0.1246], ["N", 0.5, 0.3333, 0.1246], ["N", 0.6667, 0.6667, 0.1246], ["N", 0.8333, 1.0, 0.1246], ["N", 0.6667, 0.1667, 0.1246], ["N", 0.8333, 0.5, 0.1246], ["N", 0.0, 0.8333, 0.1246], ["N", 1.0, 0.3333, 0.1246], ["Ga", 0.1667, 0.6667, 0.1664], ["Ga", 0.3333, 1.0, 0.1664], ["Ga", 0.1667, 0.1667, 0.1664], ["Ga", 0.3333, 0.5, 0.1664], ["Ga", 0.5, 0.8333, 0.1664], ["Ga", 0.5, 0.3333, 0.1664], ["Ga", 0.6667, 0.6667, 0.1664], ["Ga", 0.8333, 1.0, 0.1664], ["Ga", 0.6667, 0.1667, 0.1664], ["Ga", 0.8333, 0.5, 0.1664], ["Ga", 0.0, 0.8333, 0.1664], ["Ga", 1.0, 0.3333, 0.1664], ["N", 0.0, 0.5, 0.18], ["N", 0.1667, 0.8333, 0.18], ["N", 0.0, 0.0, 0.18], ["N", 0.1667, 0.3333, 0.18], ["N", 0.3333, 0.6667, 0.18], ["N", 0.3333, 0.1667, 0.18], ["N", 0.5, 0.5, 0.18], ["N", 0.6667, 0.8333, 0.18], ["N", 0.5, 0.0, 0.18], ["N", 0.6667, 0.3333, 0.18], ["N", 0.8333, 0.6667, 0.18], ["N", 0.8333, 0.1667, 0.18], ["Ga", 0.0, 0.5, 0.2218], ["Ga", 0.1667, 0.8333, 0.2218], ["Ga", 0.0, 0.0, 0.2218], ["Ga", 0.1667, 0.3333, 0.2218], ["Ga", 0.3333, 0.6667, 0.2218], ["Ga", 0.3333, 0.1667, 0.2218], ["Ga", 0.5, 0.5, 0.2218], ["Ga", 0.6667, 0.8333, 0.2218], ["Ga", 0.5, 0.0, 0.2218], ["Ga", 0.6667, 0.3333, 0.2218], ["Ga", 0.8333, 0.6667, 0.2218], ["Ga", 0.8333, 0.1667, 0.2218], ["N", 0.1667, 0.6667, 0.2355], ["N", 0.3333, 1.0, 0.2355], ["N", 0.1667, 0.1667, 0.2355], ["N", 0.3333, 0.5, 0.2355], ["N", 0.5, 0.8333, 0.2355], ["N", 0.5, 0.3333, 0.2355], ["N", 0.6667, 0.6667, 0.2355], ["N", 0.8333, 1.0, 0.2355], ["N", 0.6667, 0.1667, 0.2355], ["N", 0.8333, 0.5, 0.2355], ["N", 0.0, 0.8333, 0.2355], ["N", 1.0, 0.3333, 0.2355], ["H", 0.3333, 1.0, 0.2572], ["H", 0.1667, 0.1667, 0.2572], ["H", 0.3333, 0.5, 0.2572], ["H", 0.5, 0.8333, 0.2572], ["H", 0.6667, 0.6667, 0.2572], ["H", 0.6667, 0.1667, 0.2572], ["H", 0.8333, 0.5, 0.2572], ["H", 0.0, 0.8333, 0.2572], ["H", 1.0, 0.3333, 0.2572], ["O", 0.5324, 0.605, 0.8624], ["Y", 0.1716, 0.6424, 0.8612], ["Y", 0.8234, 0.0268, 0.6602], ["Y", 0.3471, 0.0164, 0.9347], ["Y", 0.6967, 0.3991, 0.7314], ["O", 0.2482, 0.5015, 0.8524], ["O", 0.3445, 0.1648, 0.9632], ["O", 0.7799, 0.6031, 0.7058], ["O", 0.5744, 0.6056, 0.7647], ["O", 0.5042, 0.988, 0.9602], ["O", 0.2607, 0.3563, 0.8973], ["O", 0.5509, 0.6117, 0.6769], ["O", 0.3686, 0.0103, 0.6937], ["O", 0.0564, 0.6938, 0.8262], ["O", 0.1511, 0.8519, 0.9551], ["Y", 0.9906, 0.7493, 0.7289], ["O", 0.2251, 0.8866, 0.6342], ["N", 0.7194, 0.0755, 0.8361], ["Y", 0.9727, 0.851, 0.9311], ["O", 0.7712, 0.5488, 0.8234], ["Y", 0.9066, 0.0222, 0.7298], ["O", 0.1519, 0.3385, 0.6406], ["O", 0.585, 0.9467, 0.6787], ["Y", 0.4714, 0.7889, 0.9317], ["Y", 0.8225, 0.7284, 0.6641], ["O", 0.4032, 0.1849, 0.6377], ["Y", 0.178, 0.0114, 0.6629], ["N", 0.8781, 0.5722, 0.7672], ["N", 0.9533, 0.1465, 0.774], ["Y", 0.4631, 0.9823, 0.8575], ["Ti", 0.5121, 0.7557, 0.665], ["O", 0.4907, 0.3906, 0.7202], ["O", 0.1022, 0.1538, 0.8349], ["Ti", 0.3677, 0.5389, 0.8849], ["O", 0.463, 0.9306, 0.7751], ["N", 0.1579, 0.3102, 0.957], ["Y", 0.641, 0.7029, 0.7224], ["N", 0.3058, 0.6559, 0.8997], ["Y", 0.6916, 0.1519, 0.9332], ["O", 0.5351, 0.1653, 0.7431], ["Y", 0.4964, 0.9473, 0.7255], ["O", 0.486, 0.5855, 0.9208], ["Ti", 0.65, 0.6417, 0.942], ["N", 0.9419, 0.8466, 0.8637], ["O", 0.833, 0.6746, 0.9633], ["Y", 0.3742, 0.4284, 0.7593], ["Y", 0.4597, 0.6541, 0.8226], ["O", 0.1233, 0.5316, 0.689], ["Y", 0.7729, 0.7015, 0.7883], ["O", 0.9774, 0.5279, 0.6385], ["Y", 0.8278, 0.4978, 0.9358], ["Y", 0.7443, 0.6354, 0.8644], ["O", 0.0072, 0.5352, 0.9018], ["Y", 0.149, 0.4991, 0.9341], ["O", 0.3096, 0.4612, 0.7997], ["O", 0.1133, 0.0089, 0.7359], ["O", 0.8628, 0.3631, 0.7205], ["O", 0.971, 0.8906, 0.8078], ["Ti", 0.003, 0.157, 0.941], ["O", 0.2382, 0.962, 0.8003], ["O", 0.679, 0.9349, 0.7402], ["O", 0.2777, 0.2261, 0.685], ["Y", 0.2403, 0.7676, 0.7917], ["Y", 0.9792, 0.3524, 0.7563], ["O", 0.514, 0.9845, 0.9051], ["Ti", 0.0767, 0.8641, 0.837], ["O", 0.9424, 0.2513, 0.912], ["N", 0.974, 0.9579, 0.6422], ["O", 0.6629, 0.8188, 0.6379], ["O", 0.0686, 0.5009, 0.7935], ["Y", 0.6895, 0.9871, 0.7864], ["N", 0.6858, 0.8177, 0.8124], ["Y", 0.1163, 0.0715, 0.7831], ["O", 0.9791, 0.9978, 0.9627], ["Y", 0.5344, 0.0997, 0.659], ["O", 0.9939, 0.5022, 0.9614], ["O", 0.7755, 0.3002, 0.7925], ["N", 0.7687, 0.1837, 0.6408], ["O", 0.8413, 0.1395, 0.9615], ["Y", 0.1641, 0.3397, 0.6849], ["Ti", 0.904, 0.3593, 0.8865], ["Y", 0.8715, 0.3598, 0.6731], ["O", 0.5469, 0.48, 0.9639], ["O", 0.8008, 0.8694, 0.693], ["Ti", 0.7377, 0.243, 0.8308], ["O", 0.643, 0.3006, 0.6816], ["Ti", 0.8975, 0.5122, 0.8016], ["O", 0.5416, 0.1813, 0.833], ["Y", 0.1601, 0.6962, 0.658], ["O", 0.736, 0.3196, 0.9006], ["N", 0.2032, 0.4419, 0.735], ["Y", 0.3672, 0.3335, 0.9356], ["Y", 0.3425, 0.1544, 0.7235], ["O", 0.0479, 0.0635, 0.9117], ["O", 0.367, 0.1775, 0.9063], ["O", 0.6551, 0.8023, 0.9582], ["Y", 0.198, 0.1376, 0.877], ["O", 0.6822, 0.3094, 0.9597], ["N", 0.3632, 0.7026, 0.6422], ["Y", 0.8673, 0.9751, 0.838], ["O", 0.0445, 0.7886, 0.6821], ["O", 0.236, 0.9545, 0.8625], ["Ti", 0.2368, 0.6087, 0.7207], ["O", 0.424, 0.7187, 0.7101], ["Y", 0.1084, 0.3517, 0.8208], ["Y", 0.4561, 0.1245, 0.7886], ["O", 0.9517, 0.1845, 0.6939], ["N", 0.3586, 0.7825, 0.8326], ["O", 0.848, 0.8117, 0.7478], ["N", 0.6696, 0.5141, 0.6285], ["O", 0.1925, 0.7251, 0.7417], ["N", 0.9248, 0.3797, 0.8475], ["Y", 0.5118, 0.3942, 0.6704], ["O", 0.3136, 0.6567, 0.9614], ["O", 0.3367, 0.2192, 0.7707], ["N", 0.7666, 0.6467, 0.9125]]}, "definitions": "The barrier for holes is the channel's valence edge less the insulator's, and that for electrons is the insulator's conduction edge less the channel's. By our own rule, the glass's valence edge passes over one filled level for every 20 anions, which in oxides usually puts it 0.2 to 0.7 eV under the highest, and with nitrogen can put it further. Its conduction edge passes over up to as many empty levels that are spread over fewer than ten atoms.", "run_times": ["r²SCAN and HSE06 on the channel's crystal (4 atoms): 11 s on 16 vCPUs (Intel Xeon).", "melt, quench and vibrations of the glass with PET-MAD, 6 runs (98 atoms): 692 to 1,966 s each on 4 vCPUs (AMD EPYC, Intel Xeon).", "r²SCAN relaxation of the glass in the DFT code, 6 runs (98 atoms): 188 to 644 s each on 16 vCPUs (Intel Xeon).", "levels of the glass in the DFT code, once with HSE06 and twice with dielectric-dependent PBE0, 6 runs (98 atoms): 347 to 699 s each on 16 vCPUs (Intel Xeon).", "melt and quench of the insulator on the channel with PET-MAD, 10 runs (284 atoms): 998 to 2,232 s each on 16 vCPUs (AMD EPYC).", "r²SCAN relaxation of the stack in the DFT code, 10 runs (374 atoms): 447 to 1,255 s each on 16 vCPUs (Intel Xeon)."]}